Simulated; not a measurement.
{"formula": "MgTe2O5", "space_group": "Pbcn", "property": "relaxed structure and ground state", "method": {"name": "r²SCAN+D4", "program": "dft", "in_general": "The crystal is relaxed with density functional theory in a plane-wave PAW code, using r²SCAN+D4, with spin. That is r²SCAN, a meta-GGA functional, with the D4 correction for dispersion forces. DFT starts from a learned potential's guess (PET-MAD or PET-OMat) where that lies near the starting structure, and from the starting structure too where the guess goes far. A few collinear magnetic orders are tried wherever a moment survives, and the relaxation keeps the starting symmetry unless such an order lowers it. All this is at 0 K, for perfectly ordered crystals, without zero-point energy, spin–orbit coupling or a Hubbard U. D4 adds an attraction between pairs of atoms, whose strength goes by their elements, their numbers of neighbours and their estimated charges, and a term for triples. For many elements the pairs' strength can change abruptly with the number of neighbours, which put steps of up to 40 meV per atom in the energies of their measured crystals as we scaled the cells. Such steps turned up with Be, Na, Mg, K, Ca, Cr, Mn, Fe, Co, Ni, Rb, Sr, Tc, Ru, Pd, In, Sn, Cs, Ba, Eu, Re, Os, Tl and Pb, though seldom with some of them. Smaller ones, of up to about 7 meV per atom, also turned up with some of the other elements, most often Mo and W."}, "notes": ["The dispersion term of r²SCAN+D4 can change abruptly with an atom's number of neighbours. As we scaled measured crystals' cells, this put steps of up to 29 meV per atom in the energies of some with Mg. We didn't check this crystal or its elements' references for such a step. One could make its cell and energy wrong."], "values": {"volume_Å3_per_atom": 14.38, "density_g_per_cm3": 5.19, "formation_energy_eV_per_atom": -1.651, "band_gap_eV": 2.72, "least_direct_gap_eV": 2.72, "magnetic_order": "none"}, "structure": {"cell": {"a": 7.257, "b": 10.643, "c": 5.957}, "sites": [["Mg", "4c", 0, 0.057, 0.25], ["Te", "8d", 0.134, 0.3453, 0.0073], ["O", "4c", 0, 0.4381, 0.25], ["O", "8d", 0.1485, 0.066, 0.5504], ["O", "8d", 0.1901, 0.2046, 0.183]], "relaxed_in": "r²SCAN+D4", "starting_structure": "a measured one from the Crystallography Open Database", "before_relaxation": {"space_group": "Pbcn", "cell": {"a": 7.239, "b": 10.658, "c": 5.988}, "sites": [["Mg", "4c", 0, 0.0567, 0.25], ["Te", "8d", 0.1334, 0.3454, 0.01], ["O", "4c", 0, 0.4375, 0.25], ["O", "8d", 0.1494, 0.0658, 0.5487], ["O", "8d", 0.1906, 0.2054, 0.1816]]}}, "measured": ["Measured at 295 K: a = 7.239 Å, b = 10.658 Å and c = 5.988 Å (Weil, Acta Crystallographica E, 2005; COD 2207243). The relaxed volume is 0.4% smaller. In the measured cell, the relaxed fractional coordinates put every atom within 0.02 Å of its measured place."], "notes_on_the_results": {"notes": ["Relaxed MgTe₂O₅: space group Pbcn, 32 atoms in the primitive cell, 14.38 Å³ per atom, 5.19 g/cm³", "Neighbours: Mg has 6 O (2 at 2.07, 2 at 2.09 and 2 at 2.13 Å) [MgO₆ octahedron, angles 78 to 105°]. Te has 4 O (3 at 1.86 to 2.00 and 1 at 2.38 Å). O1 has 2 Te at 2.00 Å (121° apart). O2 has 1 Te at 1.86 Å and 2 Mg at 2.07 and 2.09 Å. O3 has 2 Te at 1.87 and 2.38 Å and 1 Mg at 2.13 Å. The shortest Mg–Mg distance is 3.22 Å.", "Formation energy: −1.651 eV per atom, from hcp Mg (space group P6_3/mmc), trigonal Te (space group P3_121) and O₂ molecules.", "Magnetism: no moments survive from a start with parallel spins.", "Band gap (r²SCAN+D4): 2.72 eV, direct, at Γ."]}, "run_times": {"this_calculation": ["The learned potential PET-MAD, first guess at the structure, which DFT may not use (32 atoms): 9 s on 4 vCPUs (AMD EPYC).", "r²SCAN+D4 single point (32 atoms, 24 k-points, spin-polarised): 32 s on 4 vCPUs (AMD EPYC).", "r²SCAN+D4 single point (32 atoms, 90 k-points): 7 s on 16 vCPUs (AMD EPYC).", "r²SCAN+D4 relaxation (32 atoms, 24 k-points, 8 steps): 10 s on 16 vCPUs (AMD EPYC).", "r²SCAN+D4 single point with band energies (32 atoms, 24 k-points, bands at 57 k-points): 12 s on 16 vCPUs (AMD EPYC).", "r²SCAN+D4 single point with band energies (32 atoms, 24 k-points, bands at 4 k-points): 14 s on 4 vCPUs (AMD EPYC).", "Together these used 11 vCPU-minutes."]}}